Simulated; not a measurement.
{"formula": "Hf2ZrAu", "space_group": "P4/mmm", "property": "orbital make-up of the electronic states", "method": {"name": "r²SCAN, with Löwdin's projections of the states", "program": "our DFT code", "known_error": "In our tests on 61 crystals, our DFT code and VASP agreed within 0.05 eV on a centre and 1 point on a share nine times in ten, but another choice of orbitals often changes a share by 10 to 60% of itself, and typically moves a centre by 0.1 eV, or by 0.3 for an early metal's d and 0.7 for a metal's p."}, "notes": ["Our DFT code projects the states on free atoms' orbitals, made orthogonal by Löwdin's method, and our own script averages over energy, so counts and shares are approximate.", "A shell's centre is the mean energy of the middle 80% of its filled states, over all its element's atoms, and its marks are the means around their 10% and 90% points. Its count includes its share of the bonds, so a formally empty shell has one too.", "Energies are from the Fermi level, and states are counted down to −12 eV, or −17 for Hf 5d and Zr 4d. A shell may have gaps between its marks, so its centre is a mean and needn't be a level. Weight in a distant band can pull a mark far out, and the centre too.", "Densities of states are of both spins, and are converged to about 5%, except beside narrow peaks and in dips. Those at the Fermi level are averaged over about 0.1 eV, so beside a steep edge they take in its tail.", "The rest of the states lies in shells that aren't named, such as most elements' outer s, or in no orbital, as between the atoms. Most metals' empty p shells aren't projected on, so their neighbours' counts and shares take in part of that weight.", "These states are calculated without spin–orbit coupling, which would split Au 5d and Hf 5d."], "structure": {"cell": {"a": 3.22, "c": 8.096}, "sites": [["Hf", "2g", 0, 0, 0.2671], ["Zr", "1c", 0.5, 0.5, 0], ["Au", "1d", 0.5, 0.5, 0.5]], "relaxed_in": "r²SCAN", "starting_structure": "a calculated one from the Alexandria database"}, "values": {"filled_shells": {"Hf 5d": {"electrons_per_atom": 3.0, "centre_eV": -1.85, "lower_mark_eV": -5.4, "upper_mark_eV": -0.4}, "Zr 4d": {"electrons_per_atom": 3.2, "centre_eV": -1.48, "lower_mark_eV": -2.8, "upper_mark_eV": -0.5}, "Au 5d": {"electrons_per_atom": 9.5, "centre_eV": -5.47, "lower_mark_eV": -6.3, "upper_mark_eV": -3.9}}, "states_at_the_fermi_level_per_eV_per_atom": 0.71, "mean_states_per_eV_per_atom_in_ranges_from_the_fermi_level": {"−1.5 to 0 eV": 0.97, "−0.3 to 0 eV": 0.66, "0 to 0.3 eV": 0.85, "0 to 1.5 eV": 0.91}, "shares_at_the_fermi_level_percent": {"Hf 5d": 62, "Zr 4d": 16, "Au 5d": 2, "the rest": 20}, "states_at_the_fermi_level_per_eV_per_atom_of_its_element": {"Hf 5d": 0.88, "Zr 4d": 0.44, "Au 5d": 0.058}}, "ground_state": {"method": "r²SCAN", "program": "our DFT code", "energy_above_hull_meV_per_atom": 62, "magnetic_order": "none"}, "notes_on_the_results": {"notes": ["Within 1.5 eV of the Fermi level the density of states, per eV and atom and averaged over about 0.1 eV, is highest (1.43) at −1.00 eV. It stays above half of that from −1.78 to −0.23 eV, which reaches beyond those 1.5 eV. Within 1.5 eV of the Fermi level it is lowest (0.61) at +0.50 eV."]}, "run_times": {"this_property": ["Our DFT code, r²SCAN single point with density of states (4 atoms, 605 k-points, 3,200-point k-mesh for the density of states): 31 s on 4 vCPUs (AMD EPYC)."]}}